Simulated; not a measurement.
{"formula": "Ba6YCu3O11", "space_group": "Cm", "property": "Bader charges", "method": {"name": "r²SCAN, with Bader's analysis of the density", "program": "our DFT code", "known_error": "In our tests on over 100 crystals, our DFT code's and VASP's mean charges of an element differed by 0.01 e in the median, and by about 0.3 e at most, in perchlorates, where our DFT code's match a calculation with all the electrons."}, "notes": ["Sites are numbered by element in the order of the structure's list, and are given only where an element's atoms differ by 0.05 e or more.", "A Bader charge is not an oxidation state: in a salt it's usually smaller, and in an alloy it also counts how the atoms share the space.", "Our own script averages the atoms' charges, and gives any maximum of the density on a bond between two like atoms of a non-metal or metalloid to those atoms.", "The remaining notes are on the crystal's structure and ground state.", "r²SCAN can choose the wrong magnetic order, or give one to a crystal that really has none."], "caution": "The crystal's structure or ground state is in some doubt; see the notes after the results.", "structure": {"cell": {"a": 22.136, "b": 4.038, "c": 8.074, "beta": 100.5}, "sites": [["Ba", "2a", 0, 0, 0], ["Ba", "2a", 0.0003, 0, 0.4938], ["Ba", "2a", 0.1802, 0, 0.087], ["Ba", "2a", 0.1797, 0, 0.5863], ["Ba", "2a", 0.8083, 0, 0.4003], ["Ba", "2a", 0.8084, 0, 0.9014], ["Y", "2a", 0.401, 0, 0.697], ["Cu", "2a", 0.3906, 0, 0.192], ["Cu", "2a", 0.5971, 0, 0.295], ["Cu", "2a", 0.5974, 0, 0.7957], ["O", "2a", 0.3002, 0, 0.1468], ["O", "2a", 0.2976, 0, 0.6456], ["O", "2a", 0.3989, 0, 0.4187], ["O", "2a", 0.3989, 0, 0.9736], ["O", "2a", 0.5132, 0, 0.2531], ["O", "2a", 0.5141, 0, 0.754], ["O", "2a", 0.5966, 0, 0.0457], ["O", "2a", 0.5962, 0, 0.5441], ["O", "2a", 0.684, 0, 0.8402], ["O", "2a", 0.6842, 0, 0.3372], ["O", "2a", 0.92, 0, 0.7071]], "relaxed_in": "r²SCAN", "starting_structure": "a calculated one from the Alexandria database"}, "values": {"mean_charges_e": {"Ba": 1.53, "Y": 2.14, "Cu": 0.97, "O": -1.29}, "charges_of_unlike_sites_e": {"Cu1": 0.94, "Cu2": 0.99, "Cu3": 1.0, "O1": -1.29, "O2": -1.46, "O3": -1.32, "O4": -1.32, "O5": -1.2, "O6": -1.24, "O7": -1.16, "O8": -1.17, "O9": -1.31, "O10": -1.31, "O11": -1.42}, "mean_basin_volumes_Å3": {"Ba": 24.1, "Y": 11.5, "Cu": 13.4, "O": 14.4}}, "ground_state": {"method": "r²SCAN", "program": "our DFT code", "energy_above_hull_meV_per_atom": 47, "magnetic_order": "antiferromagnetic"}, "notes_on_the_results": {"notes": ["The remaining notes are on the crystal's structure and ground state.", "Without a U, the gap in r²SCAN of a compound with moments on an open d shell can be several times too narrow."]}, "run_times": {"this_property": ["Our DFT code, r²SCAN single point with Bader charges (42 atoms, 144 k-points, spin-polarised): 11 min on 16 vCPUs (AMD EPYC)."]}}